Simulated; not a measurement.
{"formula": "Cd4Te3Se", "space_group": "Pmm2", "property": "Pockels effect", "method": {"name": "r²SCAN perturbation theory for χ⁽²⁾, the Raman tensors and the Born charges, and r²SCAN+rVV10 finite displacements for the vibrations at Γ, in a clamped cell at 0 K and at low optical frequency", "program": "The DFT code, with our own scripts for combining those by Veithen, Gonze and Ghosez's formula", "known_error": "In our tests on three crystals whose gaps in r²SCAN are under 1.5 eV, CdSe's r was 0.9 times the measured one, GaAs's 1.4 times, and CuCl's had the wrong sign."}, "notes": ["r is in Voigt's notation, with x, y and z along a, b and c. Symmetry gives the entries that aren't listed, and all change sign in the inverted crystal.", "Each largest value is over all polarisations of the light and directions of the field. The field's sense, which isn't given, is the one that makes r positive, and its parts' signs follow that.", "A field E changes the refractive index n by −n³rE/2.", "A direction in square brackets is a lattice vector's.", "The values leave out spin–orbit coupling.", "The remaining notes are on the crystal's structure and ground state.", "Without spin–orbit coupling, a narrow gap in r²SCAN+rVV10 of a compound of Sb, Te, Hg or Tl can be too wide as well as too narrow.", "With spin–orbit coupling a gap in r²SCAN+rVV10 is usually too narrow, so it needn't be nearer the real one than the gap without."], "values": {"largest_r_pm_per_V": 5.98, "largest_n3r_pm_per_V": 119, "largest_n3r_over_the_permittivity_along_the_field_pm_per_V": 11.3, "of_the_largest_r": {"light_polarised": "along [011]", "field": "along [011]", "electrons_part_pm_per_V": 5.26, "ions_part_pm_per_V": 0.72, "clamped_permittivity_along_the_field": 10.5, "vibrations_that_give_most": [{"frequency_cm-1": 143, "part_pm_per_V": 0.23, "kinetic_energy": "51% on Te and 46% on Cd"}, {"frequency_cm-1": 178, "part_pm_per_V": 0.12, "kinetic_energy": "68% on Se and 28% on Cd"}, {"frequency_cm-1": 144, "part_pm_per_V": 0.08, "kinetic_energy": "55% on Te and 45% on Cd"}]}, "r_pm_per_V": {"r42": 5.24, "r23": 5.08, "r51": -5.08, "r13": -5.06, "r33": -0.06}, "electrons_parts_pm_per_V": {"r42": 4.56, "r23": 4.54, "r51": -4.42, "r13": -4.41, "r33": -0.01}, "ions_parts_pm_per_V": {"r42": 0.68, "r23": 0.54, "r51": -0.66, "r13": -0.65, "r33": -0.04}, "refractive_indices_for_light_polarised": {"along a": 2.707, "along b": 2.711, "along c": 2.704}}, "structure": {"cell": {"a": 4.538, "b": 9.084, "c": 6.394}, "sites": [["Cd", "1a", 0, 0, 0], ["Cd", "1b", 0, 0.5, 0.0353], ["Cd", "2h", 0.5, 0.2618, 0.5], ["Te", "1c", 0.5, 0, 0.2603], ["Te", "2g", 0, 0.2581, 0.7595], ["Se", "1d", 0.5, 0.5, 0.2581]], "relaxed_in": "r²SCAN+rVV10", "starting_structure": "a calculated one from the Materials Project"}, "ground_state": {"method": "r²SCAN+rVV10", "program": "dft", "energy_above_hull_meV_per_atom": 8, "magnetic_order": "none"}, "notes_on_the_results": {"notes": ["The electrons' response keeps r²SCAN's own gap, which is about 1.0 eV on its k-mesh, though a mesh can miss the band edges. The cell is clamped, as above its acoustic resonances, so the part that a piezoelectric strain adds is left out.", "The product n³r is largest for about the same light and field as r.", "The ratio of n³r to the clamped permittivity along the field is largest for about the same light and field as r."]}, "run_times": {"this_property": ["r²SCAN DFPT Raman tensors and χ⁽²⁾ with their ground state (8 atoms, 60 k-points, 980-point k-mesh for the density and further k-points of its own for the field's response): 16 min on 16 vCPUs (AMD EPYC).", "r²SCAN+rVV10 finite-difference Γ-point phonons with their ground state (8 atoms, 96 k-points): 6.7 min on 4 vCPUs (Intel Xeon 6975P-C).", "r²SCAN DFPT permittivity and Born charges with their ground state (8 atoms, 96 k-points, 576-point k-mesh for the density and further k-points of its own for the field's response): 66 s on 16 vCPUs (AMD EPYC).", "Together these used 5.1 vCPU-hours."]}}